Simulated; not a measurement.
{"formula": "RbTi2(PO4)3", "space_group": "R-3c", "property": "relaxed structure and ground state", "method": {"name": "PBEsol", "program": "dft", "in_general": "The crystal is relaxed with density functional theory in a plane-wave PAW code, using PBEsol, a GGA functional, with spin. DFT starts from a learned potential's guess (PET-MAD or PET-OMat) where that lies near the starting structure, and from the starting structure too where the guess goes far. A few collinear magnetic orders are tried wherever a moment survives, and the relaxation keeps the starting symmetry unless such an order lowers it. All this is at 0 K, for perfectly ordered crystals, without zero-point energy, spin–orbit coupling, a Hubbard U or long-range dispersion forces."}, "structure": {"cell": {"a": 8.363, "c": 23.584}, "sites": [["Rb", "6b", 0, 0, 0], ["Ti", "12c", 0, 0, 0.1506], ["P", "18e", 0.2793, 0, 0.25], ["O", "36f", 0.0314, 0.2002, 0.8985], ["O", "36f", 0.0636, 0.2109, 0.1989]], "relaxed_in": "PBEsol", "starting_structure": "a measured one from the Crystallography Open Database", "before_relaxation": {"space_group": "R-3c", "cell": {"a": 8.29, "c": 23.53}, "sites": [["Rb", "6b", 0, 0, 0], ["Ti", "12c", 0, 0, 0.1514], ["P", "18e", 0.2804, 0, 0.25], ["O", "36f", 0.0304, 0.2008, 0.8982], ["O", "36f", 0.0657, 0.2126, 0.1993]]}}, "values": {"volume_Å3_per_atom": 13.23, "density_g_per_cm3": 3.25, "formation_energy_eV_per_atom": -2.643, "band_gap_eV": 2.82, "least_direct_gap_eV": 2.85, "magnetic_order": "none"}, "measured": ["Measured at 295 K: a = 8.290 Å and c = 23.530 Å (Duhlev, Acta Crystallographica C, 1994; COD 2010095). The relaxed volume is 2.0% larger. In the measured cell, the relaxed fractional coordinates put every atom within 0.02 Å of its measured place."], "notes_on_the_results": {"notes": ["Relaxed RbTi₂(PO₄)₃: space group R-3c, 36 atoms in the primitive cell, 13.23 Å³ per atom, 3.25 g/cm³", "Neighbours: Rb has 12 O (6 at 2.86 and 6 at 3.41 Å) [6 more O at 4.04 Å]. Ti has 6 O at 1.94 Å [TiO₆ octahedron, angles 87 to 97°]. P has 4 O at 1.54 Å. O1 has 1 P at 1.54 Å, 1 Ti at 1.94 Å (P–O–Ti 159°) and 1 Rb at 2.86 Å. O2 has 1 P at 1.54 Å, 1 Ti at 1.94 Å (P–O–Ti 144°) and 1 Rb at 3.41 Å. The shortest Rb–Ti distance is 3.55 Å and Rb–P 3.62 Å.", "Formation energy: −2.643 eV per atom, from bcc Rb (space group Im-3m), ω-Ti (space group P6/mmm; PBEsol puts this form 14 meV per atom lower than hcp Ti), black P (space group Cmce; measured enthalpies usually start from red P or else from white P, which lies higher) and O₂ molecules.", "Magnetism: no moments survive from a start with parallel spins.", "Band gap (PBEsol): 2.82 eV, indirect, from Γ to a point near k = (0, 0, 0.9). At their nearest, the two edges' k-points lie 0.24 Å⁻¹ apart. The least direct gap is 2.85 eV, at a point near k = (0, 0, 0.64). Here k is in the reciprocal axes of the conventional cell."]}, "run_times": {"this_calculation": ["The learned potential PET-MAD, first guess at the structure, which DFT may not use (36 atoms): 12 s on 4 vCPUs (Intel Xeon).", "PBEsol single point, 2 runs (36 atoms): 15 s (25 k-points, spin-polarised) and 30 s (108 k-points) on 4 vCPUs (AMD EPYC).", "PBEsol relaxation (36 atoms, 25 k-points, 8 steps): 8 s on 16 vCPUs (Intel Xeon).", "PBEsol single point with band energies (36 atoms, 25 k-points, bands at 36 k-points): 8 s on 16 vCPUs (AMD EPYC).", "PBEsol single point with band energies (36 atoms, 25 k-points, bands at 17 k-points): 14 s on 4 vCPUs (AMD EPYC).", "Together these used 9.0 vCPU-minutes."]}}